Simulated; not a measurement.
{"material": "amorphous SiO₂/largely crystalline HfO₂ with an oxide layer of 75% Ag and 25% Sr", "family": "dipole layers between amorphous silica and largely crystalline hafnia", "design": {"dopant": "Ag", "codopant": "Sr", "share": 25}, "added_cations_1e14_per_cm2": {"Ag": 5.44, "Sr": 1.81}, "method": "Learned potentials made this structure. NEP89 quenched the two films, and PET-MAD relaxed them, and then, with every mass set to 25 u, melted the middle of the stack at 5000 K, held it at 3200 K for 4.5 ps, cooled it to 1400 K in 9 ps and then to 100 K, and relaxed it. r²SCAN at 500 eV (PAW, Γ point, dipole correction) then relaxed it for up to 12 steps, towards 0.12 eV/Å. Atoms tagged 0 stayed where the potentials put them, and those tagged 2 moved as one body. The undoped stacks' and crystalline oxides' values were calculated beforehand in the DFT code, with the same PAW files. A threshold shift is the vacuum step of a blank, which is the same stack with a layer of HfO₂, less this stack's.", "check_against_measurements": "This method missed its check: for six elements, differences between mean shifts were 0.32 V off, where 0.25 was allowed and predicting no change gives 0.44. That supports a large change's direction, and not its size. The other quantities are unchecked. No measured shift was compared for Ag. Measured with Sr alone, in other stacks: the most negative of five caps of unknown dose (Kirsch et al., Applied Physics Letters, 2008), whose shifts were 0.25 to 0.6 V in size (Sivasubramani et al., VLSI Symposium 2007).", "limits": "There is no silicon channel, gate metal or fixed charge, and the layer was put at the interface by hand. The potentials have no explicit long-range electrostatics. PET-MAD's energies favour large dipoles more than r²SCAN's do, so it probably exaggerates differences between layers. The slab's free faces can set its gap. The melt's height is fixed by an assumed volume for each oxide, which the added thickness mostly repeats.", "note": "This is one small glass. Its step scatters from glass to glass by 0.6 to 1.2 V, depending on the layer, so only the mean of many is a prediction. A state's shares are as the DFT code divides it among the atoms, and another division would give other shares.", "zero_of_the_shifts": "The blank only adds HfO₂ to HfO₂, which should shift nothing, yet its vacuum step lies 0.26 ± 0.05 V from that of the stack with no layer, for an unknown cause. So the zero of these shifts is unsure by about that much, and those from the blank were mostly more negative than the measured ones.", "threshold_shift_of_all_cells_V": {"mean": -1.051, "standard_error": 0.075, "cells": 123, "mean_from_the_stack_with_no_layer": -0.787}, "r2SCAN": {"vacuum_step_hafnia_less_silica_eV": -0.528, "slab_gap_eV": 1.835, "highest_filled_state_shares": {"O": 0.41, "Si": 0.0, "Hf": 0.03, "Sr": 0.0, "Ag": 0.55}, "lowest_empty_state_shares": {"O": 0.35, "Si": 0.02, "Hf": 0.03, "Sr": 0.01, "Ag": 0.59}, "threshold_shift_V": -1.094, "largest_force_left_eV_per_angstrom": 0.35, "dopants": {"Ag": {"effective_coordination_number": 3.0, "oxygen_bond_angstrom": 2.292, "share_of_its_oxygens_on_Si": 0.65, "share_of_its_oxygens_on_Hf": 0.53}, "Sr": {"effective_coordination_number": 4.36, "oxygen_bond_angstrom": 2.434, "share_of_its_oxygens_on_Si": 0.75, "share_of_its_oxygens_on_Hf": 0.5}}, "Si_O_Si_bridges": 43, "oxygens_on_one_Si": 10, "O_O_bonds": 0}, "structure_from_the_learned_potentials": {"cell_angstrom": [10.5, 10.5, 29.0], "elements": "O Si O Si O O O Si Si Si Si O O O O O O O Si O O O O O O O O Si Si O O O Si Si Si Si O O O O O Si O Si Si O O Si O O O Si Si Si O O Si O O O O O O O O O O Si Si O O Si O O O O Hf O Hf O Hf O O O O O O O Hf O O O O Hf O Hf Hf Hf Hf Hf O O O O O O O O Hf Hf O O O O O O O O Hf Hf O O Hf O Hf O O Hf O Hf O Hf O O Hf O Hf O Hf Hf O Hf O O Sr Ag Ag Ag Sr O O Ag O O O Ag Ag", "tags": "1110001101110111100011001101110100101100111100011110000000010000010000011221121111111212211212212211222212111121112221121222222221121121221211221111111111111", "positions_angstrom": [[2.951, 6.16, 19.436], [1.006, 1.27, 14.912], [8.571, 3.39, 11.542], [8.991, 2.382, 6.574], [5.299, 9.043, 7.473], [9.316, 6.219, 5.488], [9.898, 1.507, 14.666], [6.986, 2.841, 11.568], [4.609, 7.704, 8.056], [1.862, 4.673, 11.425], [8.174, 5.099, 14.293], [1.478, 10.471, 10.302], [9.418, 9.768, 7.835], [1.714, 1.526, 13.419], [6.934, 5.645, 9.952], [2.37, 6.166, 11.18], [4.36, 5.036, 9.814], [3.86, 3.095, 8.361], [1.38, 1.75, 6.933], [6.755, 5.609, 5.48], [2.795, 3.842, 12.438], [4.326, 7.709, 9.636], [10.026, 8.776, 5.487], [5.055, 3.831, 6.221], [6.871, 5.9, 14.795], [6.626, 2.509, 10.026], [8.08, 2.36, 7.928], [3.554, 7.284, 11.015], [9.341, 4.812, 11.636], [5.988, 4.157, 11.848], [10.437, 7.407, 7.686], [6.967, 1.599, 12.535], [5.292, 5.45, 6.154], [2.692, 6.386, 6.505], [2.666, 0.873, 9.733], [8.342, 5.941, 9.114], [4.883, 6.563, 11.752], [9.486, 5.451, 10.136], [0.071, 2.704, 6.846], [8.96, 0.892, 5.869], [1.902, 4.049, 9.901], [3.023, 2.219, 12.69], [0.381, 4.531, 12.036], [1.068, 9.122, 11.126], [9.948, 10.167, 6.337], [8.339, 5.241, 7.673], [8.464, 3.611, 5.655], [7.591, 1.476, 9.206], [8.831, 0.983, 10.067], [0.249, 9.387, 12.427], [4.216, 2.223, 13.793], [4.161, 2.634, 6.839], [5.199, 0.071, 7.988], [8.218, 5.172, 6.054], [0.951, 0.298, 6.335], [2.693, 2.35, 6.167], [10.4, 7.28, 6.055], [2.547, 5.174, 7.598], [3.906, 0.121, 8.966], [0.048, 8.423, 10.0], [8.208, 7.57, 8.954], [5.4, 6.366, 7.521], [3.919, 6.022, 5.471], [6.625, 0.3, 8.696], [1.715, 1.569, 8.496], [3.185, 1.666, 11.112], [4.995, 1.237, 6.862], [9.597, 8.398, 8.685], [3.162, 4.442, 8.926], [3.12, 7.67, 7.399], [1.366, 6.71, 5.653], [5.602, 5.381, 10.816], [7.855, 7.899, 17.915], [1.851, 9.725, 23.525], [1.852, 6.227, 23.529], [7.957, 2.122, 16.767], [6.755, 2.904, 18.174], [1.85, 2.724, 23.526], [6.492, 9.558, 17.873], [10.402, 3.959, 17.661], [4.202, 1.115, 19.365], [5.45, 6.165, 19.899], [0.034, 1.079, 17.846], [7.962, 4.637, 17.798], [5.616, 1.116, 17.859], [4.256, 4.477, 21.516], [2.669, 8.855, 18.473], [9.506, 4.482, 21.515], [3.002, 7.975, 23.101], [5.152, 9.747, 19.753], [0.09, 9.73, 19.834], [9.51, 7.974, 21.516], [2.656, 0.934, 18.055], [2.999, 0.975, 23.098], [6.777, 0.977, 21.712], [3.998, 4.475, 19.322], [0.416, 9.725, 21.996], [5.667, 6.226, 22.0], [4.011, 7.843, 19.411], [9.366, 0.999, 19.46], [9.503, 0.981, 21.513], [1.531, 4.477, 21.711], [9.542, 9.729, 23.464], [9.54, 2.729, 23.466], [8.014, 10.119, 19.094], [9.544, 6.226, 23.471], [8.125, 6.226, 19.758], [7.931, 3.502, 14.468], [1.245, 9.904, 17.606], [9.367, 4.536, 19.369], [6.781, 4.478, 21.71], [5.472, 4.5, 17.872], [0.229, 2.777, 19.884], [5.329, 7.808, 17.873], [4.252, 0.976, 21.516], [7.103, 6.226, 23.529], [4.293, 9.728, 23.473], [1.417, 10.396, 15.65], [6.73, 6.216, 18.321], [8.248, 0.977, 23.097], [2.923, 2.775, 19.716], [4.293, 6.224, 23.469], [8.252, 7.976, 23.1], [1.536, 7.976, 21.71], [2.999, 4.474, 23.1], [7.1, 2.728, 23.527], [6.783, 7.975, 21.712], [5.663, 2.728, 21.999], [7.102, 9.725, 23.526], [9.47, 3.124, 15.951], [2.841, 4.112, 17.554], [5.664, 9.725, 22.0], [8.584, 5.649, 12.779], [0.079, 6.256, 19.778], [0.414, 2.727, 21.996], [8.183, 2.712, 19.557], [8.25, 4.477, 23.099], [1.528, 0.976, 21.709], [1.508, 2.68, 18.182], [0.416, 6.228, 22.0], [5.446, 2.742, 19.856], [9.394, 7.95, 19.335], [4.258, 7.982, 21.518], [4.29, 2.726, 23.468], [9.366, 0.752, 12.378], [10.388, 2.535, 9.666], [5.137, 4.652, 14.03], [3.527, 3.228, 15.68], [6.405, 1.439, 14.834], [9.54, 5.139, 15.208], [6.658, 9.83, 15.95], [9.935, 6.906, 16.212], [0.007, 8.292, 17.632], [1.193, 2.566, 15.922], [2.634, 8.545, 11.415], [1.44, 6.047, 17.784], [6.822, 7.922, 15.197]]}, "structure_after_r2SCAN": {"cell_angstrom": [10.5, 10.5, 29.0], "elements": "O Si O Si O O O Si Si Si Si O O O O O O O Si O O O O O O O O Si Si O O O Si Si Si Si O O O O O Si O Si Si O O Si O O O Si Si Si O O Si O O O O O O O O O O Si Si O O Si O O O O Hf O Hf O Hf O O O O O O O Hf O O O O Hf O Hf Hf Hf Hf Hf O O O O O O O O Hf Hf O O O O O O O O Hf Hf O O Hf O Hf O O Hf O Hf O Hf O O Hf O Hf O Hf Hf O Hf O O Sr Ag Ag Ag Sr O O Ag O O O Ag Ag", "tags": "1110001101110111100011001101110100101100111100011110000000010000010000011221121111111212211212212211222212111121112221121222222221121121221211221111111111111", "positions_angstrom": [[3.517, 6.756, 18.643], [1.202, 1.551, 14.452], [8.564, 3.508, 11.5], [8.991, 2.382, 6.574], [5.299, 9.043, 7.473], [9.316, 6.219, 5.488], [10.086, 1.813, 14.316], [6.996, 2.948, 11.517], [4.609, 7.704, 8.056], [1.807, 4.798, 11.333], [8.364, 5.409, 14.283], [1.539, 10.596, 10.423], [9.418, 9.768, 7.835], [1.789, 1.663, 12.922], [6.92, 5.676, 9.939], [2.303, 6.289, 11.028], [4.351, 5.073, 9.797], [3.86, 3.095, 8.361], [1.38, 1.75, 6.933], [6.755, 5.609, 5.48], [2.85, 4.032, 12.27], [4.359, 7.752, 9.636], [10.026, 8.776, 5.487], [5.055, 3.831, 6.221], [7.3, 6.411, 15.031], [6.63, 2.578, 9.985], [8.08, 2.36, 7.928], [3.532, 7.352, 10.98], [9.322, 4.92, 11.612], [5.98, 4.229, 11.856], [10.437, 7.407, 7.686], [6.951, 1.727, 12.498], [5.292, 5.45, 6.154], [2.692, 6.386, 6.505], [2.702, 0.927, 9.691], [8.342, 5.941, 9.114], [4.844, 6.604, 11.748], [9.514, 5.522, 10.109], [0.071, 2.704, 6.846], [8.96, 0.892, 5.869], [1.851, 4.099, 9.849], [3.128, 2.408, 12.394], [0.366, 4.684, 12.034], [1.086, 9.197, 11.141], [9.948, 10.167, 6.337], [8.339, 5.241, 7.673], [8.464, 3.611, 5.655], [7.584, 1.488, 9.222], [8.725, 0.944, 10.193], [0.238, 9.318, 12.453], [4.273, 2.356, 13.502], [4.161, 2.634, 6.839], [5.199, 0.071, 7.988], [8.218, 5.172, 6.054], [0.951, 0.298, 6.335], [2.693, 2.35, 6.167], [10.4, 7.28, 6.055], [2.547, 5.174, 7.598], [3.906, 0.121, 8.966], [0.098, 8.525, 9.962], [8.208, 7.57, 8.954], [5.4, 6.366, 7.521], [3.919, 6.022, 5.471], [6.625, 0.3, 8.696], [1.715, 1.569, 8.496], [3.359, 1.875, 10.855], [4.995, 1.237, 6.862], [9.597, 8.398, 8.685], [3.162, 4.442, 8.926], [3.12, 7.67, 7.399], [1.366, 6.71, 5.653], [5.585, 5.408, 10.804], [8.45, 8.381, 17.097], [2.369, 10.243, 22.846], [2.37, 6.745, 22.851], [8.709, 2.267, 16.847], [7.267, 3.387, 17.721], [2.368, 3.242, 22.847], [7.136, 10.063, 17.252], [10.946, 4.468, 17.086], [4.665, 1.523, 18.68], [6.021, 6.678, 19.167], [0.626, 1.608, 17.274], [8.487, 4.992, 17.185], [6.136, 1.583, 17.234], [4.774, 4.995, 20.837], [3.344, 9.754, 18.263], [10.024, 5.0, 20.836], [3.52, 8.494, 22.422], [5.859, 10.255, 19.109], [0.646, 10.272, 19.12], [10.028, 8.493, 20.838], [3.229, 1.54, 17.245], [3.516, 1.493, 22.419], [7.295, 1.496, 21.034], [4.504, 5.025, 18.654], [0.934, 10.243, 21.317], [6.185, 6.744, 21.321], [4.633, 8.382, 18.766], [9.776, 1.596, 18.742], [10.021, 1.499, 20.834], [2.049, 4.995, 21.032], [10.06, 10.247, 22.785], [10.058, 3.247, 22.787], [8.637, 10.419, 18.56], [10.062, 6.745, 22.793], [8.644, 6.768, 18.952], [7.996, 3.857, 14.6], [1.761, 10.411, 17.226], [9.894, 5.079, 18.762], [7.299, 4.996, 21.031], [5.966, 4.954, 17.221], [0.718, 3.266, 19.234], [5.897, 8.38, 17.151], [4.77, 1.494, 20.837], [7.621, 6.744, 22.85], [4.811, 10.246, 22.795], [1.697, 10.728, 15.206], [7.264, 6.686, 17.483], [8.766, 1.495, 22.419], [3.447, 3.29, 19.047], [4.811, 6.742, 22.79], [8.77, 8.494, 22.421], [2.054, 8.494, 21.031], [3.517, 4.992, 22.421], [7.618, 3.247, 22.848], [7.301, 8.493, 21.033], [6.181, 3.246, 21.321], [7.62, 10.243, 22.848], [9.896, 3.446, 15.641], [3.281, 4.7, 16.886], [6.182, 10.244, 21.322], [8.475, 5.815, 12.669], [0.616, 6.737, 19.145], [0.931, 3.245, 21.318], [8.623, 3.299, 19.174], [8.768, 4.995, 22.42], [2.045, 1.494, 21.03], [2.038, 3.197, 17.581], [0.933, 6.746, 21.321], [5.897, 3.2, 19.208], [9.896, 8.487, 18.646], [4.776, 8.5, 20.84], [4.808, 3.244, 22.789], [8.931, 0.32, 12.652], [10.47, 2.262, 10.017], [5.318, 5.733, 14.088], [3.706, 3.798, 15.016], [6.27, 1.966, 14.699], [9.906, 5.429, 14.787], [7.356, 10.435, 15.293], [10.43, 7.48, 15.357], [0.691, 8.67, 17.045], [1.513, 2.958, 15.286], [2.663, 8.629, 11.422], [1.909, 6.64, 17.02], [7.402, 8.496, 14.616]]}, "run_times": ["melt and quench of 2 cells with the learned potential PET-MAD, 64 runs (157 atoms): 2,708 to 5,599 s each on 4 vCPUs (AMD EPYC, Intel Xeon).", "r²SCAN relaxation, 125 runs (157 atoms): 108 to 845 s each on 16 vCPUs (AMD EPYC, Intel Xeon).", "HSE06 single point, 4 runs (157 atoms): 424 to 968 s each on 16 vCPUs (AMD EPYC, Intel Xeon)."]}